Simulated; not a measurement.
{"series": "X• + H₂O → X–OH + H (X is the site's own atom), at the dangling bond that H109 leaves in a stack of SiO₂ on Si(001) (model 3), and in stacks of the same bonding, by the channel's share of Ge", "what_changes": "the channel's share of Ge", "about": "These values are gathered from the members' own records, and the series may have further members that aren't given here. A pair of members is compared in the methods that have both. The methods disagree on it if two put it in opposite orders, each by more than any stated margin, and it's otherwise too close to tell if one is within that margin. Signs are counted likewise. A percentage is null where the mean size is within the margin. Agreement between methods doesn't show that they're right.", "quantities": [{"quantity": "the barrier from the start, in eV", "methods_and_checks": [{"for": ["25%: a dangling bond on Si, backed by two Si and one Ge (a model of the Pb1 centre), with Si₀.₇₅Ge₀.₂₅"], "about": "Plane-wave PAW DFT, with waves that fade out about a cutoff of 510 eV and end at 561, the one k-point (¼, ¼, ¼) and 0.01 eV of Gaussian smearing. A learned potential proposed each route, and r²SCAN and HSE06 each relaxed its ends and its elastic band, unless a member's note says otherwise. The other hybrids are single points on HSE06's path, and the other functionals on r²SCAN's. Each member has its own lowest route, so the partner atoms can differ, as well as what the series changes. A route has a start and an end. Each is this route's own local minimum, with the reactants or the products side by side, and their lowest form can lie well under it. A site alone was relaxed once from the clean stack's structure, with no search for lower forms. Against 10 measured activation energies of H₂'s reaction with dangling bonds and of the H's loss, with zero-point terms, HSE06 was 0.35 eV off on average (16% of their size). That missed our marks, but beat predicting no change between like cases. The others' mean misses were: HISS 0.36 eV (17%), r²SCAN 0.39 eV (18%). At the Si and Ge of a channel, its barriers counted from H₂ in the gas were on average 0.33 eV too low (21%), and its energies to free an H atom 0.48 eV too high (18%). Some of the measured barriers count from H₂ dissolved in the oxide, which could move that first error by 0.1 eV (6%) either way. Those are all in Si, SiGe, SiC or SiO₂, and no other material's, passivant's or step's energy was checked. On SiO₂ on strained Si₀.₇₅Ge₀.₂₅(001): The disorder of so small a cell leaves a built-in field of about 0.5 V/nm in the film, in HSE06, which shifts its levels with depth. The alloy's order has two planes of pure Si and two of half Ge in turn, which a trend with depth will follow. The three planes beside interface 2 have no Ge."}, {"for": ["50%: a dangling bond on Si, backed by two Si and one Ge (a model of the Pb1 centre), with Si₀.₅Ge₀.₅"], "about": "Plane-wave PAW DFT, with waves that fade out about a cutoff of 510 eV and end at 561, the one k-point (¼, ¼, ¼) and 0.01 eV of Gaussian smearing. A learned potential proposed each route, and r²SCAN and HSE06 each relaxed its ends and its elastic band, unless a member's note says otherwise. The other hybrids are single points on HSE06's path, and the other functionals on r²SCAN's. Each member has its own lowest route, so the partner atoms can differ, as well as what the series changes. A route has a start and an end. Each is this route's own local minimum, with the reactants or the products side by side, and their lowest form can lie well under it. A site alone was relaxed once from the clean stack's structure, with no search for lower forms. Against 10 measured activation energies of H₂'s reaction with dangling bonds and of the H's loss, with zero-point terms, HSE06 was 0.35 eV off on average (16% of their size). That missed our marks, but beat predicting no change between like cases. The others' mean misses were: HISS 0.36 eV (17%), r²SCAN 0.39 eV (18%). At the Si and Ge of a channel, its barriers counted from H₂ in the gas were on average 0.33 eV too low (21%), and its energies to free an H atom 0.48 eV too high (18%). Some of the measured barriers count from H₂ dissolved in the oxide, which could move that first error by 0.1 eV (6%) either way. Those are all in Si, SiGe, SiC or SiO₂, and no other material's, passivant's or step's energy was checked. On SiO₂ on strained Si₀.₅Ge₀.₅(001): The disorder of so small a cell leaves a built-in field of about 0.5 V/nm in the film, in HSE06, which shifts its levels with depth."}], "members": [{"member": "25%: a dangling bond on Si, backed by two Si and one Ge (a model of the Pb1 centre), with Si₀.₇₅Ge₀.₂₅", "note": "In HSE06 and r²SCAN the H that is given off ends bonded to Si97, and not as a free atom. In r²SCAN the program warned that an end may lie above its minimum, which would make the barrier from it too low.", "HSE06": 2.02, "HISS": 2.1, "LC-ωPBE": 2.03, "r²SCAN": 1.91, "r²SCAN+rVV10": 1.91, "RPBE": 1.97}, {"member": "50%: a dangling bond on Si, backed by two Si and one Ge (a model of the Pb1 centre), with Si₀.₅Ge₀.₅", "note": "In HSE06 the step between the relaxed ends differs from its name, as Ge91–Si102 also breaks. In HSE06 and r²SCAN the H that is given off ends bonded to Si102, and not as a free atom. In HSE06 and r²SCAN the program warned that an end may lie above its minimum, which would make the barrier from it too low. In r²SCAN another route's end, with the products placed otherwise, lies 0.79 eV under this one's, so the barrier from there is that much higher. The two paths differ in whether Ge91–Si102 changes, so some of the functionals' spread may come from that. HSE06's end relaxed to another structure than r²SCAN's, with an atom over 0.7 Å away, so their reaction energies and the barriers from there can't be compared.", "HSE06": 1.8, "HISS": 1.91, "LC-ωPBE": 1.83, "r²SCAN": 1.76, "r²SCAN+rVV10": 1.74, "RPBE": 1.87}], "agreement": {"margin": 0.05, "all methods": {"on_each_member's_sign": {"agree": 2, "disagree": 0}, "on_each_pair's_order": {"agree": 1, "disagree": 0}}, "HISS against HSE06": {"on_each_member's_sign": {"agree": 2, "disagree": 0}, "on_each_pair's_order": {"agree": 1, "disagree": 0}, "mean_difference": 0.095, "mean_absolute_difference_as_percent_of_the_mean_size": 5.0, "mean_absolute_difference_in_changes_between_members_as_percent_of_their_mean_size": 13.6}, "LC-ωPBE against HSE06": {"on_each_member's_sign": {"agree": 2, "disagree": 0}, "on_each_pair's_order": {"agree": 1, "disagree": 0}, "mean_difference": 0.02, "mean_absolute_difference_as_percent_of_the_mean_size": 1.0, "mean_absolute_difference_in_changes_between_members_as_percent_of_their_mean_size": 9.1}, "r²SCAN against HSE06": {"on_each_member's_sign": {"agree": 2, "disagree": 0}, "on_each_pair's_order": {"agree": 1, "disagree": 0}, "mean_difference": -0.075, "mean_absolute_difference_as_percent_of_the_mean_size": 3.9, "mean_absolute_difference_in_changes_between_members_as_percent_of_their_mean_size": 31.8}, "r²SCAN+rVV10 against HSE06": {"on_each_member's_sign": {"agree": 2, "disagree": 0}, "on_each_pair's_order": {"agree": 1, "disagree": 0}, "mean_difference": -0.085, "mean_absolute_difference_as_percent_of_the_mean_size": 4.5, "mean_absolute_difference_in_changes_between_members_as_percent_of_their_mean_size": 22.7}, "RPBE against HSE06": {"on_each_member's_sign": {"agree": 2, "disagree": 0}, "on_each_pair's_order": {"agree": 1, "disagree": 0}, "mean_difference": 0.01, "mean_absolute_difference_as_percent_of_the_mean_size": 3.1, "mean_absolute_difference_in_changes_between_members_as_percent_of_their_mean_size": 54.5}}}, {"quantity": "the reverse barrier, in eV", "methods_and_checks": [{"for": ["25%: a dangling bond on Si, backed by two Si and one Ge (a model of the Pb1 centre), with Si₀.₇₅Ge₀.₂₅"], "about": "Plane-wave PAW DFT, with waves that fade out about a cutoff of 510 eV and end at 561, the one k-point (¼, ¼, ¼) and 0.01 eV of Gaussian smearing. A learned potential proposed each route, and r²SCAN and HSE06 each relaxed its ends and its elastic band, unless a member's note says otherwise. The other hybrids are single points on HSE06's path, and the other functionals on r²SCAN's. Each member has its own lowest route, so the partner atoms can differ, as well as what the series changes. A route has a start and an end. Each is this route's own local minimum, with the reactants or the products side by side, and their lowest form can lie well under it. A site alone was relaxed once from the clean stack's structure, with no search for lower forms. Against 10 measured activation energies of H₂'s reaction with dangling bonds and of the H's loss, with zero-point terms, HSE06 was 0.35 eV off on average (16% of their size). That missed our marks, but beat predicting no change between like cases. The others' mean misses were: HISS 0.36 eV (17%), r²SCAN 0.39 eV (18%). At the Si and Ge of a channel, its barriers counted from H₂ in the gas were on average 0.33 eV too low (21%), and its energies to free an H atom 0.48 eV too high (18%). Some of the measured barriers count from H₂ dissolved in the oxide, which could move that first error by 0.1 eV (6%) either way. Those are all in Si, SiGe, SiC or SiO₂, and no other material's, passivant's or step's energy was checked. On SiO₂ on strained Si₀.₇₅Ge₀.₂₅(001): The disorder of so small a cell leaves a built-in field of about 0.5 V/nm in the film, in HSE06, which shifts its levels with depth. The alloy's order has two planes of pure Si and two of half Ge in turn, which a trend with depth will follow. The three planes beside interface 2 have no Ge."}, {"for": ["50%: a dangling bond on Si, backed by two Si and one Ge (a model of the Pb1 centre), with Si₀.₅Ge₀.₅"], "about": "Plane-wave PAW DFT, with waves that fade out about a cutoff of 510 eV and end at 561, the one k-point (¼, ¼, ¼) and 0.01 eV of Gaussian smearing. A learned potential proposed each route, and r²SCAN and HSE06 each relaxed its ends and its elastic band, unless a member's note says otherwise. The other hybrids are single points on HSE06's path, and the other functionals on r²SCAN's. Each member has its own lowest route, so the partner atoms can differ, as well as what the series changes. A route has a start and an end. Each is this route's own local minimum, with the reactants or the products side by side, and their lowest form can lie well under it. A site alone was relaxed once from the clean stack's structure, with no search for lower forms. Against 10 measured activation energies of H₂'s reaction with dangling bonds and of the H's loss, with zero-point terms, HSE06 was 0.35 eV off on average (16% of their size). That missed our marks, but beat predicting no change between like cases. The others' mean misses were: HISS 0.36 eV (17%), r²SCAN 0.39 eV (18%). At the Si and Ge of a channel, its barriers counted from H₂ in the gas were on average 0.33 eV too low (21%), and its energies to free an H atom 0.48 eV too high (18%). Some of the measured barriers count from H₂ dissolved in the oxide, which could move that first error by 0.1 eV (6%) either way. Those are all in Si, SiGe, SiC or SiO₂, and no other material's, passivant's or step's energy was checked. On SiO₂ on strained Si₀.₅Ge₀.₅(001): The disorder of so small a cell leaves a built-in field of about 0.5 V/nm in the film, in HSE06, which shifts its levels with depth."}], "members": [{"member": "25%: a dangling bond on Si, backed by two Si and one Ge (a model of the Pb1 centre), with Si₀.₇₅Ge₀.₂₅", "note": "In HSE06 and r²SCAN the H that is given off ends bonded to Si97, and not as a free atom. In r²SCAN the program warned that an end may lie above its minimum, which would make the barrier from it too low.", "HSE06": 1.94, "HISS": 2.11, "LC-ωPBE": 2.07, "r²SCAN": 1.88, "r²SCAN+rVV10": 1.88, "RPBE": 1.74}, {"member": "50%: a dangling bond on Si, backed by two Si and one Ge (a model of the Pb1 centre), with Si₀.₅Ge₀.₅", "note": "The two functionals' paths differ, so only the values on HSE06's are given here. In HSE06 the step between the relaxed ends differs from its name, as Ge91–Si102 also breaks. In HSE06 and r²SCAN the H that is given off ends bonded to Si102, and not as a free atom. In HSE06 and r²SCAN the program warned that an end may lie above its minimum, which would make the barrier from it too low. In r²SCAN another route's end, with the products placed otherwise, lies 0.79 eV under this one's, so the barrier from there is that much higher. The two paths differ in whether Ge91–Si102 changes, so some of the functionals' spread may come from that. HSE06's end relaxed to another structure than r²SCAN's, with an atom over 0.7 Å away, so their reaction energies and the barriers from there can't be compared.", "HSE06": 1.22, "HISS": 1.39, "LC-ωPBE": 1.35}], "agreement": {"margin": 0.05, "all methods": {"on_each_member's_sign": {"agree": 2, "disagree": 0}, "on_each_pair's_order": {"agree": 1, "disagree": 0}}, "HISS against HSE06": {"on_each_member's_sign": {"agree": 2, "disagree": 0}, "on_each_pair's_order": {"agree": 1, "disagree": 0}, "mean_difference": 0.17, "mean_absolute_difference_as_percent_of_the_mean_size": 10.8, "mean_absolute_difference_in_changes_between_members_as_percent_of_their_mean_size": 0.0}, "LC-ωPBE against HSE06": {"on_each_member's_sign": {"agree": 2, "disagree": 0}, "on_each_pair's_order": {"agree": 1, "disagree": 0}, "mean_difference": 0.13, "mean_absolute_difference_as_percent_of_the_mean_size": 8.2, "mean_absolute_difference_in_changes_between_members_as_percent_of_their_mean_size": 0.0}}}, {"quantity": "the reaction energy, in eV", "methods_and_checks": [{"for": ["25%: a dangling bond on Si, backed by two Si and one Ge (a model of the Pb1 centre), with Si₀.₇₅Ge₀.₂₅"], "about": "Plane-wave PAW DFT, with waves that fade out about a cutoff of 510 eV and end at 561, the one k-point (¼, ¼, ¼) and 0.01 eV of Gaussian smearing. A learned potential proposed each route, and r²SCAN and HSE06 each relaxed its ends and its elastic band, unless a member's note says otherwise. The other hybrids are single points on HSE06's path, and the other functionals on r²SCAN's. Each member has its own lowest route, so the partner atoms can differ, as well as what the series changes. A route has a start and an end. Each is this route's own local minimum, with the reactants or the products side by side, and their lowest form can lie well under it. A site alone was relaxed once from the clean stack's structure, with no search for lower forms. Against 10 measured activation energies of H₂'s reaction with dangling bonds and of the H's loss, with zero-point terms, HSE06 was 0.35 eV off on average (16% of their size). That missed our marks, but beat predicting no change between like cases. The others' mean misses were: HISS 0.36 eV (17%), r²SCAN 0.39 eV (18%). At the Si and Ge of a channel, its barriers counted from H₂ in the gas were on average 0.33 eV too low (21%), and its energies to free an H atom 0.48 eV too high (18%). Some of the measured barriers count from H₂ dissolved in the oxide, which could move that first error by 0.1 eV (6%) either way. Those are all in Si, SiGe, SiC or SiO₂, and no other material's, passivant's or step's energy was checked. On SiO₂ on strained Si₀.₇₅Ge₀.₂₅(001): The disorder of so small a cell leaves a built-in field of about 0.5 V/nm in the film, in HSE06, which shifts its levels with depth. The alloy's order has two planes of pure Si and two of half Ge in turn, which a trend with depth will follow. The three planes beside interface 2 have no Ge."}, {"for": ["50%: a dangling bond on Si, backed by two Si and one Ge (a model of the Pb1 centre), with Si₀.₅Ge₀.₅"], "about": "Plane-wave PAW DFT, with waves that fade out about a cutoff of 510 eV and end at 561, the one k-point (¼, ¼, ¼) and 0.01 eV of Gaussian smearing. A learned potential proposed each route, and r²SCAN and HSE06 each relaxed its ends and its elastic band, unless a member's note says otherwise. The other hybrids are single points on HSE06's path, and the other functionals on r²SCAN's. Each member has its own lowest route, so the partner atoms can differ, as well as what the series changes. A route has a start and an end. Each is this route's own local minimum, with the reactants or the products side by side, and their lowest form can lie well under it. A site alone was relaxed once from the clean stack's structure, with no search for lower forms. Against 10 measured activation energies of H₂'s reaction with dangling bonds and of the H's loss, with zero-point terms, HSE06 was 0.35 eV off on average (16% of their size). That missed our marks, but beat predicting no change between like cases. The others' mean misses were: HISS 0.36 eV (17%), r²SCAN 0.39 eV (18%). At the Si and Ge of a channel, its barriers counted from H₂ in the gas were on average 0.33 eV too low (21%), and its energies to free an H atom 0.48 eV too high (18%). Some of the measured barriers count from H₂ dissolved in the oxide, which could move that first error by 0.1 eV (6%) either way. Those are all in Si, SiGe, SiC or SiO₂, and no other material's, passivant's or step's energy was checked. On SiO₂ on strained Si₀.₅Ge₀.₅(001): The disorder of so small a cell leaves a built-in field of about 0.5 V/nm in the film, in HSE06, which shifts its levels with depth."}], "members": [{"member": "25%: a dangling bond on Si, backed by two Si and one Ge (a model of the Pb1 centre), with Si₀.₇₅Ge₀.₂₅", "note": "In HSE06 and r²SCAN the H that is given off ends bonded to Si97, and not as a free atom. In r²SCAN the program warned that an end may lie above its minimum, which would make the barrier from it too low.", "HSE06": 0.08, "HISS": -0.01, "LC-ωPBE": -0.04, "r²SCAN": 0.03, "r²SCAN+rVV10": 0.03, "RPBE": 0.23}, {"member": "50%: a dangling bond on Si, backed by two Si and one Ge (a model of the Pb1 centre), with Si₀.₅Ge₀.₅", "note": "The two functionals' paths differ, so only the values on HSE06's are given here. In HSE06 the step between the relaxed ends differs from its name, as Ge91–Si102 also breaks. In HSE06 and r²SCAN the H that is given off ends bonded to Si102, and not as a free atom. In HSE06 and r²SCAN the program warned that an end may lie above its minimum, which would make the barrier from it too low. In r²SCAN another route's end, with the products placed otherwise, lies 0.79 eV under this one's, so the barrier from there is that much higher. The two paths differ in whether Ge91–Si102 changes, so some of the functionals' spread may come from that. HSE06's end relaxed to another structure than r²SCAN's, with an atom over 0.7 Å away, so their reaction energies and the barriers from there can't be compared.", "HSE06": 0.57, "HISS": 0.52, "LC-ωPBE": 0.48}], "agreement": {"margin": 0.05, "all methods": {"on_each_member's_sign": {"agree": 1, "disagree": 0, "too_close_to_tell": 1}, "on_each_pair's_order": {"agree": 1, "disagree": 0}}, "HISS against HSE06": {"on_each_member's_sign": {"agree": 1, "disagree": 0, "too_close_to_tell": 1}, "on_each_pair's_order": {"agree": 1, "disagree": 0}, "mean_difference": -0.07, "mean_absolute_difference_as_percent_of_the_mean_size": 21.5, "mean_absolute_difference_in_changes_between_members_as_percent_of_their_mean_size": 8.2}, "LC-ωPBE against HSE06": {"on_each_member's_sign": {"agree": 1, "disagree": 0, "too_close_to_tell": 1}, "on_each_pair's_order": {"agree": 1, "disagree": 0}, "mean_difference": -0.105, "mean_absolute_difference_as_percent_of_the_mean_size": 32.3, "mean_absolute_difference_in_changes_between_members_as_percent_of_their_mean_size": 6.1}}}, {"quantity": "the top's height over the separated reactants, with the site neutral, any molecule in the gas and any carrier at the band edge of the material that each member names, in eV", "methods_and_checks": [{"for": ["25%: a dangling bond on Si, backed by two Si and one Ge (a model of the Pb1 centre), with Si₀.₇₅Ge₀.₂₅"], "about": "Plane-wave PAW DFT, with waves that fade out about a cutoff of 510 eV and end at 561, the one k-point (¼, ¼, ¼) and 0.01 eV of Gaussian smearing. A learned potential proposed each route, and r²SCAN and HSE06 each relaxed its ends and its elastic band, unless a member's note says otherwise. The other hybrids are single points on HSE06's path, and the other functionals on r²SCAN's. Each member has its own lowest route, so the partner atoms can differ, as well as what the series changes. A route has a start and an end. Each is this route's own local minimum, with the reactants or the products side by side, and their lowest form can lie well under it. A site alone was relaxed once from the clean stack's structure, with no search for lower forms. Against 10 measured activation energies of H₂'s reaction with dangling bonds and of the H's loss, with zero-point terms, HSE06 was 0.35 eV off on average (16% of their size). That missed our marks, but beat predicting no change between like cases. The others' mean misses were: HISS 0.36 eV (17%), r²SCAN 0.39 eV (18%). At the Si and Ge of a channel, its barriers counted from H₂ in the gas were on average 0.33 eV too low (21%), and its energies to free an H atom 0.48 eV too high (18%). Some of the measured barriers count from H₂ dissolved in the oxide, which could move that first error by 0.1 eV (6%) either way. Those are all in Si, SiGe, SiC or SiO₂, and no other material's, passivant's or step's energy was checked. On SiO₂ on strained Si₀.₇₅Ge₀.₂₅(001): The disorder of so small a cell leaves a built-in field of about 0.5 V/nm in the film, in HSE06, which shifts its levels with depth. The alloy's order has two planes of pure Si and two of half Ge in turn, which a trend with depth will follow. The three planes beside interface 2 have no Ge."}, {"for": ["50%: a dangling bond on Si, backed by two Si and one Ge (a model of the Pb1 centre), with Si₀.₅Ge₀.₅"], "about": "Plane-wave PAW DFT, with waves that fade out about a cutoff of 510 eV and end at 561, the one k-point (¼, ¼, ¼) and 0.01 eV of Gaussian smearing. A learned potential proposed each route, and r²SCAN and HSE06 each relaxed its ends and its elastic band, unless a member's note says otherwise. The other hybrids are single points on HSE06's path, and the other functionals on r²SCAN's. Each member has its own lowest route, so the partner atoms can differ, as well as what the series changes. A route has a start and an end. Each is this route's own local minimum, with the reactants or the products side by side, and their lowest form can lie well under it. A site alone was relaxed once from the clean stack's structure, with no search for lower forms. Against 10 measured activation energies of H₂'s reaction with dangling bonds and of the H's loss, with zero-point terms, HSE06 was 0.35 eV off on average (16% of their size). That missed our marks, but beat predicting no change between like cases. The others' mean misses were: HISS 0.36 eV (17%), r²SCAN 0.39 eV (18%). At the Si and Ge of a channel, its barriers counted from H₂ in the gas were on average 0.33 eV too low (21%), and its energies to free an H atom 0.48 eV too high (18%). Some of the measured barriers count from H₂ dissolved in the oxide, which could move that first error by 0.1 eV (6%) either way. Those are all in Si, SiGe, SiC or SiO₂, and no other material's, passivant's or step's energy was checked. On SiO₂ on strained Si₀.₅Ge₀.₅(001): The disorder of so small a cell leaves a built-in field of about 0.5 V/nm in the film, in HSE06, which shifts its levels with depth."}], "members": [{"member": "25%: a dangling bond on Si, backed by two Si and one Ge (a model of the Pb1 centre), with Si₀.₇₅Ge₀.₂₅", "note": "In HSE06 and r²SCAN the H that is given off ends bonded to Si97, and not as a free atom. In r²SCAN the program warned that an end may lie above its minimum, which would make the barrier from it too low.", "HSE06": 1.9, "HISS": 1.95, "LC-ωPBE": 1.94, "r²SCAN": 1.58, "r²SCAN+rVV10": 1.39, "RPBE": 2.14}, {"member": "50%: a dangling bond on Si, backed by two Si and one Ge (a model of the Pb1 centre), with Si₀.₅Ge₀.₅", "note": "In HSE06 the step between the relaxed ends differs from its name, as Ge91–Si102 also breaks. In HSE06 and r²SCAN the H that is given off ends bonded to Si102, and not as a free atom. In HSE06 and r²SCAN the program warned that an end may lie above its minimum, which would make the barrier from it too low. In r²SCAN another route's end, with the products placed otherwise, lies 0.79 eV under this one's, so the barrier from there is that much higher. The two paths differ in whether Ge91–Si102 changes, so some of the functionals' spread may come from that. HSE06's end relaxed to another structure than r²SCAN's, with an atom over 0.7 Å away, so their reaction energies and the barriers from there can't be compared.", "HSE06": 1.68, "HISS": 1.75, "LC-ωPBE": 1.74, "r²SCAN": 1.43, "r²SCAN+rVV10": 1.22, "RPBE": 2.04}], "agreement": {"margin": 0.05, "all methods": {"on_each_member's_sign": {"agree": 2, "disagree": 0}, "on_each_pair's_order": {"agree": 1, "disagree": 0}}, "HISS against HSE06": {"on_each_member's_sign": {"agree": 2, "disagree": 0}, "on_each_pair's_order": {"agree": 1, "disagree": 0}, "mean_difference": 0.06, "mean_absolute_difference_as_percent_of_the_mean_size": 3.4, "mean_absolute_difference_in_changes_between_members_as_percent_of_their_mean_size": 9.1}, "LC-ωPBE against HSE06": {"on_each_member's_sign": {"agree": 2, "disagree": 0}, "on_each_pair's_order": {"agree": 1, "disagree": 0}, "mean_difference": 0.05, "mean_absolute_difference_as_percent_of_the_mean_size": 2.8, "mean_absolute_difference_in_changes_between_members_as_percent_of_their_mean_size": 9.1}, "r²SCAN against HSE06": {"on_each_member's_sign": {"agree": 2, "disagree": 0}, "on_each_pair's_order": {"agree": 1, "disagree": 0}, "mean_difference": -0.285, "mean_absolute_difference_as_percent_of_the_mean_size": 15.9, "mean_absolute_difference_in_changes_between_members_as_percent_of_their_mean_size": 31.8}, "r²SCAN+rVV10 against HSE06": {"on_each_member's_sign": {"agree": 2, "disagree": 0}, "on_each_pair's_order": {"agree": 1, "disagree": 0}, "mean_difference": -0.485, "mean_absolute_difference_as_percent_of_the_mean_size": 27.1, "mean_absolute_difference_in_changes_between_members_as_percent_of_their_mean_size": 22.7}, "RPBE against HSE06": {"on_each_member's_sign": {"agree": 2, "disagree": 0}, "on_each_pair's_order": {"agree": 1, "disagree": 0}, "mean_difference": 0.3, "mean_absolute_difference_as_percent_of_the_mean_size": 16.8, "mean_absolute_difference_in_changes_between_members_as_percent_of_their_mean_size": 54.5}}}]}